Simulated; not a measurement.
{"formula": "HgTe", "space_group": "F-43m", "property": "dilute substitutional solute", "of": {"solute": "Pd"}, "method": {"name": "r²SCAN+rVV10 supercell, relaxed in a fixed cell and corrected for its strain", "program": "dft", "known_error": "In pure non-magnetic metals, plain r²SCAN missed 22 measured heats of solution by 0.13 eV on average and up to 0.5, 32 changes of volume by 0.6 Å³ and up to 3.8, with transition metals' the worst, and 18 bindings with a vacancy by 0.07 eV and up to 0.2, and all three heats at saturation were 0.3 to 0.7 eV too high; no compound was checked."}, "notes": ["One atom of Pd took the place of one of Hg or Te in a supercell of 54 atoms that repeats every 13.8 Å, and the atoms were relaxed in the fixed cell. Each of two unlike sites was calculated.", "No site between the atoms was calculated. Each relaxation kept its starting symmetry, so a lower form with less would have been missed. Zero-point motion and the entropy of vibrations are left out.", "The values leave out spin–orbit coupling."], "caution": "Some of these results are doubtful; see the notes after them.", "values": {"replaces": "Hg", "heat_of_solution_from_its_element_eV": 0.34, "chemical_potential_of_the_replaced_atom_for_that_heat_from_its_element_eV": -0.32, "heat_of_solution_at_saturation_eV": 1.2, "change_of_volume_Å3_per_solute_atom": -21.1}, "structure": {"cell": {"a": 6.526}, "sites": [["Hg", "4a", 0, 0, 0], ["Te", "4c", 0.25, 0.25, 0.25]], "relaxed_in": "r²SCAN+rVV10", "starting_structure": "a measured one from the Crystallography Open Database"}, "ground_state": {"method": "r²SCAN+rVV10", "program": "dft", "energy_above_hull_meV_per_atom": 0, "magnetic_order": "none"}, "notes_on_the_results": {"notes": ["Its heat of solution on Hg is 0.34 eV, counted from fcc Pd (space group Fm-3m, ferromagnetic in r²SCAN+rVV10, unlike the real metal; the moments lower it by about 10 meV per atom). That is for the growth of the host that favours the solute most, with a chemical potential, counted from the element at 0 K, of −0.32 eV for Hg, in equilibrium with elemental Te. It would be 2.01 eV on Te, in the growth that favours each. At saturation the heat on Hg is 1.20 eV, with chemical potentials, counted from the elements at 0 K, of −0.53 eV for Pd and 0.00 eV for Hg, in equilibrium with solid HgPd₂Te₃ from OQMD. The higher that is, the less dissolves.", "Relaxing moves the nearest atoms: 4 Te by 0.20 Å inwards on average. By the cell's stress and the host's bulk modulus, each atom of Pd would shrink the crystal by 21.1 Å³, or 61% of a mean atom's volume. For the fixed cell's strain, 0.02 eV has been taken off its energy there. For so large a misfit, larger cells changed the heats by up to 0.2 eV in our tests. The Pd has next to no moment.", "Only the neutral solute was calculated. The host's bands only touch or overlap slightly, so the real crystal may have a gap, and a charged solute may then cost less.", "The remaining notes are on the crystal's structure and ground state.", "The ground state's bands, in r²SCAN+rVV10, touch or overlap only slightly, and that functional can close a real gap."]}, "run_times": {"this_property": ["Choice of a supercell: 4 s on 16 vCPUs (AMD EPYC).", "r²SCAN+rVV10 single point, 3 runs (2 atoms, 15×15×15 k-mesh): 7 to 9 s each on 4 vCPUs (AMD EPYC), summing to 23 s.", "r²SCAN+rVV10 single point, 4 runs (54 atoms): from 44 s (2×2×2 k-mesh, spin-polarised) to 2.0 min (5×5×5 k-mesh) on 16 vCPUs (AMD EPYC), summing to 5.2 min.", "r²SCAN+rVV10 relaxation in a fixed cell, 4 runs (54 atoms, 2×2×2 k-mesh): from 23 s (3 steps) to 34 s (5 steps) on 16 vCPUs (AMD EPYC), summing to 1.9 min.", "Together these used 1.9 vCPU-hours.", "Its runs, timed or not, include those on the perfect crystal, but not any shared ones behind its elements' energies and its competing phases."]}}